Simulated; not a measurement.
{"formula": "Ba3Cu2Sn4", "space_group": "C2/m", "property": "plasma frequency and Fermi velocity", "method": {"name": "r²SCAN", "program": "The DFT code and BoltzTraP2 26.3.1", "known_error": "In our tests on 28 metals, its plasma frequencies missed the measured ones by 13% in the median and were mostly too high, most of all in the magnets Fe and FeSn, at 1.7 and 2.6 times the measured."}, "notes": ["BoltzTraP2 interpolated the bands from 1567 irreducible k-points. The sums over the Fermi surface are at 300 K, without spin–orbit coupling. The plasma frequency is Drude's, unscreened. All electrons are taken to have one mean free path λ, which isn't calculated. Correlations that make electrons heavier are left out."], "values": {"plasma_frequency_eV": 2.64, "rms_fermi_velocity_1e5_m_per_s": 3.7, "resistivity_times_mean_free_path_1e-16_ohm_m2": 31.3, "lowest_plasma_frequency_eV": 1.38, "highest_plasma_frequency_eV": 3.12, "resistivity_times_mean_free_path_along_best_axis_1e-16_ohm_m2": 23.3, "resistivity_times_mean_free_path_along_worst_axis_1e-16_ohm_m2": 70.7}, "structure": {"cell": {"a": 13.074, "b": 4.635, "c": 9.545, "beta": 95.28}, "sites": [["Ba", "2a", 0, 0, 0], ["Ba", "4i", 0.3385, 0, 0.3388], ["Cu", "4i", 0.3928, 0, 0.7155], ["Sn", "4i", 0.0603, 0, 0.3794], ["Sn", "4i", 0.2829, 0, 0.9263]], "relaxed_in": "r²SCAN", "starting_structure": "a calculated one from the Alexandria database"}, "ground_state": {"method": "r²SCAN", "program": "dft", "energy_above_hull_meV_per_atom": 40, "magnetic_order": "none"}, "notes_on_the_results": {"notes": ["The plasma frequency is 3.12 eV along b, 3.04 at 12° from [10−1] and 1.38 at 6° from [101], with a root mean square of 2.64. On their own k-mesh, these sums have 0.63 states per eV and atom at the Fermi level.", "The resistivity times λ is 23.3 × 10⁻¹⁶ Ω m² along b, 25.9 at 5° from [10−1] and 70.7 at 13° from [101], with a harmonic mean of 31.3."]}, "run_times": {"this_property": ["r²SCAN single point with band energies, 7 runs (9 atoms, 162 k-points): from 16 s (bands at 73 k-points) to 58 s (bands at 1,567 k-points) on 16 vCPUs, summing to 3.2 min.", "BoltzTraP2, band interpolation and Boltzmann transport, 4 runs (9 atoms, 5 bands): from 3 s (73 irreducible k-points) to 13 s (1,567 irreducible k-points) on 4 vCPUs (AMD EPYC), summing to 24 s.", "Together these used 53 vCPU-minutes."]}}